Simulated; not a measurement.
{"formula": "Ta2NbPd8", "space_group": "C2/m", "property": "relaxed structure and formation energy", "method": {"name": "r²SCAN", "program": "dft", "known_error": "On alloys and other crystals with few anions or none in our tests, it missed measured formation enthalpies by 0.05 eV per atom and volumes by 1.5% on average. Its competing phases and elements may have used any of our builds. Put on one zero, their energies agreed within 0.13 meV per atom in nine of ten, but about one magnetic run in fifty ended in another state."}, "notes": ["A learned potential took the relaxation's first steps, and DFT finished it. No distortion of lower symmetry was looked for, except any that an order of spins or orbitals brings, so the crystal may be unstable against one.", "The values with spin–orbit coupling rest on a further run, with no atom moved. All the others leave it out.", "The hull is built from a list of measured and predicted phases of these elements, in the same method. Most of those were relaxed by a learned potential and then loosely by DFT, which in a few left the potential's cell as it was.", "In our tests the cohesive energies of 22 transition metals missed by 0.4 eV per atom on average, and a compound carries its elements' errors in proportion.", "The states at the Fermi level are averaged over about 0.1 eV.", "A label such as Pd1 counts that element's sites, in the structure's order.", "The formation energy is relative to bcc Ta, bcc Nb and fcc Pd (ferromagnetic in r²SCAN, unlike the real metal; the moments lower that metal by about 10 meV per Pd atom).", "Our list of phases has no other structure of this formula, so none was compared."], "values": {"formation_energy_eV_per_atom": -0.395, "energy_above_hull_meV_per_atom": 74, "cohesive_energy_eV_per_atom": 5.41, "band_gap_eV": 0.0, "states_at_fermi_level_per_eV_per_atom": 0.58, "unenhanced_sommerfeld_coefficient_mJ_per_K2_per_mol_of_atoms": 1.37, "density_g_per_cm3": 12.68, "volume_Å3_per_atom": 15.55, "magnetic_order": "none", "formation_energy_with_spin_orbit_eV_per_atom": -0.395, "band_gap_with_spin_orbit_eV": 0.0, "states_at_fermi_level_with_spin_orbit_per_eV_per_atom": 0.57, "dimensions_of_bonding": 3, "is_polar": false, "nearest_neighbours_Å": {"Ta–Pd": 2.66, "Nb–Pd": 2.77}, "neighbours": {"Ta": "10 Pd at 2.66 to 2.83 Å and 2 Ta at 3.16 Å [cuboctahedron]", "Nb": "12 Pd (4 at 2.77, 4 at 2.81 and 4 at 2.83 Å) [cuboctahedron]", "Pd1": "3 Ta (2 at 2.66 and 1 at 2.83 Å), 8 Pd at 2.75 to 3.15 Å and 1 Nb at 2.77 Å", "Pd2": "3 Ta (1 at 2.69 and 2 at 2.74 Å), 8 Pd at 2.76 to 2.86 Å and 1 Nb at 2.77 Å [cuboctahedron]", "Pd3": "3 Ta (2 at 2.74 and 1 at 2.81 Å), 7 Pd at 2.75 to 2.86 Å and 2 Nb at 2.83 Å [cuboctahedron]", "Pd4": "1 Ta at 2.69 Å, 9 Pd at 2.76 to 3.02 Å and 2 Nb at 2.81 Å [cuboctahedron]"}, "shortest_distances_of_other_pairs_Å": {"Ta–Nb": 3.87, "Nb–Nb": 3.99}, "lowest_mixture_of_other_formulas": [{"formula": "TaPd3", "space_group": "I4/mmm", "share_of_atoms": 0.727, "formation_energy_eV_per_atom": -0.481, "structure_is_from": "the Materials Project"}, {"formula": "NbPd2", "space_group": "Immm", "share_of_atoms": 0.273, "formation_energy_eV_per_atom": -0.436, "structure_is_from": "the Materials Project"}], "energy_above_that_mixture_meV_per_atom": 74}, "structure": {"cell": {"a": 14.078, "b": 3.989, "c": 6.437, "beta": 108.87}, "sites": [["Ta", "4i", 0.2821, 0, 0.3438], ["Nb", "2a", 0, 0, 0], ["Pd", "4i", 0.1016, 0, 0.447], ["Pd", "4i", 0.1795, 0, 0.911], ["Pd", "4i", 0.3565, 0, 0.8055], ["Pd", "4i", 0.4583, 0, 0.2653]], "relaxed_in": "r²SCAN", "before_relaxation": {"source": "a calculated one from the Alexandria database", "space_group": "C2/m", "cell": {"a": 14.239, "b": 4.008, "c": 6.491, "beta": 108.7}, "sites": [["Ta", "4i", 0.2817, 0, 0.3446], ["Nb", "2a", 0, 0, 0], ["Pd", "4i", 0.1007, 0, 0.4478], ["Pd", "4i", 0.1799, 0, 0.9109], ["Pd", "4i", 0.3566, 0, 0.8043], ["Pd", "4i", 0.4577, 0, 0.265]]}}, "notes_on_the_results": {"notes": ["No lower state came from starting with parallel or opposed spins."]}, "run_times": {"relaxation_and_ground_state": ["The learned potential PET-MAD, first guess at the structure, which DFT may not use (11 atoms): 17 s on 4 vCPUs (AMD EPYC).", "r²SCAN single point, 5 runs (11 atoms): from 26 s (200 k-points, light settings) to 36 s (72 k-points, spin-polarised) on 4 vCPUs (Intel Xeon), summing to 2.5 min.", "r²SCAN single point, 8 runs: from 9 s (11 atoms, 200 k-points, spin-polarised, light settings) to 45 s (22 atoms, 120 k-points, spin-polarised, light settings) on 16 vCPUs (Intel Xeon), summing to 3.4 min.", "r²SCAN relaxation (11 atoms, 240 k-points, 5 steps): 17 s on 16 vCPUs (Intel Xeon).", "r²SCAN single point with band energies (11 atoms, 270 k-points, bands at 348 k-points): 23 s on 16 vCPUs (Intel Xeon).", "r²SCAN single point with density of states (11 atoms, 120 k-points, 960-point k-mesh for the density of states): 19 s on 16 vCPUs (Intel Xeon).", "r²SCAN+SOC single point with density of states (11 atoms, 120 k-points, 960-point k-mesh for the density of states): 79 s on 16 vCPUs (Intel Xeon).", "Together these used 1.7 vCPU-hours."]}}